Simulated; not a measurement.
{"formula": "Zr4PtSi", "space_group": "P4/mcc", "property": "magnetic ground state among collinear orders", "method": {"name": "r²SCAN", "program": "dft", "known_error": "On metals with no moment on V to Ni or in an f shell in our tests, it told rightly whether a magnet has a net moment or is an antiferromagnet in 4 of 7, gave moments to 7 of 18 that have no magnetic order, and made weak magnets' moments several times too large. Its competing phases and elements may have used any of our builds. Put on one zero, their energies agreed within 0.13 meV per atom in nine of ten, but about one magnetic run in fifty ended in another state."}, "notes": ["The moments are spins alone, and a site's is that within a sphere whose radius is about 0.4 of its atom's shortest bond."], "caution": "Some of these results are doubtful; see the notes after them.", "structure": {"cell": {"a": 6.646, "c": 5.415}, "sites": [["Zr", "8m", 0.1617, 0.3435, 0], ["Pt", "2a", 0, 0, 0.25], ["Si", "2c", 0.5, 0.5, 0.25]], "relaxed_in": "r²SCAN", "starting_structure": "a calculated one from the Alexandria database"}, "values": {"magnetic_order": "antiferromagnetic", "kind_of_order_is_decided_in_this_method": true, "net_moment_μB_per_formula_unit": 0.0, "site_moments_μB": {"Zr": [0.1, -0.1]}, "list_of_orders": [{"order": "the ground state's order (spins opposed in all of the Zr–Zr pairs at 2.99 Å)", "energy_meV_per_magnetic_atom": -2.5}, {"order": "spins opposed in half of the Zr–Zr pairs at 2.99 Å", "energy_meV_per_magnetic_atom": -2.0}, {"order": "parallel spins", "energy_meV_per_magnetic_atom": 0}]}, "ground_state": {"method": "r²SCAN", "program": "dft", "energy_above_hull_meV_per_atom": 31}, "notes_on_the_results": {"notes": ["By their coarse meshes of k-points, the list's energies can be several meV off.", "Spins are opposed in all of the Zr–Zr pairs at 2.99 Å and in none at 3.20 Å. Each spin is spread over several atoms or lies between them. The spin density's absolute value adds up to 0.85 μB per formula unit, and the moments within atomic spheres, without their signs, to 0.39. The state that counts as parallel spins has a net moment of 0.27 μB per formula unit. DFT often gives a metal weak moments that the real one lacks, so this one's may not be real.", "This is the lowest state found from 15 collinear starts. The list's distances and energies, per Zr, are from rougher runs with fewer k-points, on the structure relaxed from parallel spins. With the two compared states relaxed and with the full k-points, this state lies 2.7 meV per Zr below parallel spins. The list leaves out the starts that lost their opposed spins, or that were compared only on other k-points.", "Its bands and formation energy have no values with spin–orbit coupling, since the run with it ended with other moments than the run without, which may or may not be the coupling's doing."]}}